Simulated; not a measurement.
{"formula": "ScMgPt2Ga4", "space_group": "Amm2", "property": "relaxed structure and formation energy", "method": {"name": "r²SCAN", "program": "dft", "known_error": "On alloys and other crystals with few anions or none in our tests, it missed measured formation enthalpies by 0.05 eV per atom and volumes by 1.5% on average. Its competing phases and elements may have used any of our builds. Put on one zero, their energies agreed within 0.13 meV per atom in nine of ten, but about one magnetic run in fifty ended in another state."}, "notes": ["A learned potential took the relaxation's first steps, and DFT finished it. No distortion of lower symmetry was looked for, except any that an order of spins or orbitals brings, so the crystal may be unstable against one.", "The values with spin–orbit coupling rest on a further run, with no atom moved. All the others leave it out.", "The hull is built from a list of measured and predicted phases of these elements, in the same method. Most of those were relaxed by a learned potential and then loosely by DFT, which in a few left the potential's cell as it was.", "In our tests the cohesive energies of 22 transition metals missed by 0.4 eV per atom on average, and a compound carries its elements' errors in proportion.", "The states at the Fermi level are averaged over about 0.1 eV.", "A label such as Pt1 counts that element's sites, in the structure's order.", "The formation energy is relative to hcp Sc (ferromagnetic in r²SCAN, unlike the real metal; the moments lower that metal by about 40 meV per Sc atom), hcp Mg, fcc Pt and α-Ga.", "Our list of phases has no other structure of this formula, so none was compared."], "values": {"formation_energy_eV_per_atom": -0.784, "energy_above_hull_meV_per_atom": 12, "cohesive_energy_eV_per_atom": 4.34, "band_gap_eV": 0.0, "states_at_fermi_level_per_eV_per_atom": 0.34, "unenhanced_sommerfeld_coefficient_mJ_per_K2_per_mol_of_atoms": 0.8, "density_g_per_cm3": 9.05, "volume_Å3_per_atom": 16.94, "magnetic_order": "none", "formation_energy_with_spin_orbit_eV_per_atom": -0.776, "band_gap_with_spin_orbit_eV": 0.0, "states_at_fermi_level_with_spin_orbit_per_eV_per_atom": 0.34, "dimensions_of_bonding": 3, "is_polar": true, "nearest_neighbours_Å": {"Pt–Ga": 2.55, "Mg–Pt": 2.74, "Sc–Pt": 2.74}, "neighbours": {"Sc": "3 Pt (1 at 2.74 and 2 at 2.91 Å) and 10 Ga (4 at 2.96, 2 at 3.10 and 4 at 3.20 Å)", "Mg": "3 Pt (1 at 2.74 and 2 at 2.92 Å) and 10 Ga (4 at 2.95, 2 at 3.08 and 4 at 3.20 Å)", "Pt1": "6 Ga (2 at 2.55 and 4 at 2.59 Å) and 3 Sc (1 at 2.74 and 2 at 2.91 Å)", "Pt2": "6 Ga (2 at 2.56 and 4 at 2.58 Å) and 3 Mg (1 at 2.74 and 2 at 2.92 Å)", "Ga1": "3 Pt (1 at 2.56 and 2 at 2.59 Å), 4 Ga (1 at 2.63, 1 at 2.75 and 2 at 3.13 Å), 2 Mg at 2.95 Å and 3 Sc (1 at 3.10 and 2 at 3.20 Å)", "Ga2": "3 Pt (1 at 2.55 and 2 at 2.58 Å), 4 Ga (1 at 2.63, 1 at 2.74 and 2 at 3.13 Å), 2 Sc at 2.96 Å and 3 Mg (1 at 3.08 and 2 at 3.20 Å)"}, "shortest_distances_of_other_pairs_Å": {"Sc–Mg": 3.73}, "lowest_mixture_of_other_formulas": [{"formula": "MgPtGa2", "space_group": "Cmcm", "share_of_atoms": 0.5, "formation_energy_eV_per_atom": -0.637, "structure_is_from": "OQMD"}, {"formula": "ScPtGa2", "space_group": "Cmcm", "share_of_atoms": 0.5, "formation_energy_eV_per_atom": -0.954, "structure_is_by_analogy": true}], "energy_above_that_mixture_meV_per_atom": 12}, "structure": {"cell": {"a": 6.84, "b": 4.135, "c": 9.582}, "sites": [["Sc", "2a", 0, 0, 0], ["Mg", "2b", 0.5, 0, 0.1566], ["Pt", "2a", 0, 0, 0.2863], ["Pt", "2b", 0.5, 0, 0.8711], ["Ga", "4c", 0.2012, 0, 0.71], ["Ga", "4c", 0.2997, 0, 0.445]], "relaxed_in": "r²SCAN", "before_relaxation": {"source": "a calculated one from the Open Quantum Materials Database", "space_group": "Amm2", "cell": {"a": 6.854, "b": 4.187, "c": 9.655}, "sites": [["Sc", "2a", 0, 0, 0], ["Mg", "2b", 0.5, 0, 0.1569], ["Pt", "2a", 0, 0, 0.2848], ["Pt", "2b", 0.5, 0, 0.8736], ["Ga", "4c", 0.2019, 0, 0.71], ["Ga", "4c", 0.2983, 0, 0.4461]]}}, "notes_on_the_results": {"notes": ["No lower state came from starting with parallel or opposed spins."]}, "run_times": {"relaxation_and_ground_state": ["The learned potential PET-MAD, first guess at the structure, which DFT may not use (8 atoms): 13 s on 4 vCPUs (AMD EPYC).", "r²SCAN single point, 8 runs (8 atoms): from 10 s (240 k-points, light settings) to 30 s (800 k-points) on 4 vCPUs (AMD EPYC), summing to 2.1 min.", "r²SCAN single point, 4 runs (16 atoms, spin-polarised, light settings): from 14 s (120 k-points) to 20 s (150 k-points) on 16 vCPUs (AMD EPYC), summing to 68 s.", "r²SCAN relaxation, 2 runs (8 atoms): 13 s (288 k-points, 7 steps) and 18 s (800 k-points, 5 steps) on 16 vCPUs (AMD EPYC).", "r²SCAN single point with band energies (8 atoms, 320 k-points, bands at 286 k-points): 15 s on 16 vCPUs (AMD EPYC).", "r²SCAN single point with density of states (8 atoms, 144 k-points, 1,152-point k-mesh for the density of states): 30 s on 4 vCPUs (AMD EPYC).", "r²SCAN+SOC single point with density of states (8 atoms, 144 k-points, 1,152-point k-mesh for the density of states): 34 s on 16 vCPUs (AMD EPYC).", "Together these used 51 vCPU-minutes."]}}